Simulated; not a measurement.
{"formula": "NiCu2Au", "space_group": "P4/mmm", "property": "orbital make-up of the electronic states", "method": {"name": "r²SCAN, with Löwdin's projections of the states", "program": "our DFT code", "known_error": "In our tests on 61 crystals, our DFT code and VASP agreed within 0.05 eV on a centre and 1 point on a share nine times in ten, but another choice of orbitals often changes a share by 10 to 60% of itself, and typically moves a centre by 0.1 eV, or by 0.3 for an early metal's d and 0.7 for a metal's p."}, "notes": ["Our DFT code projects the states on free atoms' orbitals, made orthogonal by Löwdin's method, and our own script averages over energy, so counts and shares are approximate.", "A shell's centre is the mean energy of the middle 80% of its filled states, over all its element's atoms, and its marks are the means around their 10% and 90% points. Its count includes its share of the bonds, so a formally empty shell has one too.", "Energies are from the Fermi level, and states are counted down to −12 eV. A shell may have gaps between its marks, so its centre is a mean and needn't be a level. Weight in a distant band can pull a mark far out, and the centre too.", "Densities of states are of both spins, and are converged to about 5%, except beside narrow peaks and in dips. Those at the Fermi level are averaged over about 0.1 eV, so beside a steep edge they take in its tail.", "The rest of the states lies in shells that aren't named, such as most elements' outer s, or in no orbital, as between the atoms. Most metals' empty p shells aren't projected on, so their neighbours' counts and shares take in part of that weight.", "These states are calculated without spin–orbit coupling, which would split Au 5d."], "values": {"filled_shells": {"Ni 3d": {"electrons_per_atom": 9.0, "centre_eV": -1.33, "lower_mark_eV": -3.5, "upper_mark_eV": -0.4}, "Cu 3d": {"electrons_per_atom": 9.8, "centre_eV": -2.68, "lower_mark_eV": -4.2, "upper_mark_eV": -1.3}, "Au 5d": {"electrons_per_atom": 9.7, "centre_eV": -4.9, "lower_mark_eV": -6.6, "upper_mark_eV": -2.3}}, "states_at_the_fermi_level_per_eV_per_atom": 0.36, "mean_states_per_eV_per_atom_in_ranges_from_the_fermi_level": {"−1.5 to 0 eV": 1.57, "−0.3 to 0 eV": 0.57, "0 to 0.3 eV": 0.33, "0 to 1.5 eV": 0.32}, "shares_at_the_fermi_level_percent": {"Ni 3d": 47, "Cu 3d": 18, "Au 5d": 4, "the rest": 31}, "states_at_the_fermi_level_per_eV_per_atom_of_its_element": {"Ni 3d": 0.67, "Cu 3d": 0.13, "Au 5d": 0.051}}, "structure": {"cell": {"a": 2.827, "c": 6.35}, "sites": [["Ni", "1a", 0, 0, 0], ["Cu", "2h", 0.5, 0.5, 0.2186], ["Au", "1b", 0, 0, 0.5]], "relaxed_in": "r²SCAN", "starting_structure": "a calculated one from the Alexandria database"}, "ground_state": {"method": "r²SCAN", "program": "our DFT code", "energy_above_hull_meV_per_atom": 78, "magnetic_order": "none"}, "notes_on_the_results": {"notes": ["Within 1.5 eV of the Fermi level the density of states, per eV and atom and averaged over about 0.1 eV, is highest (2.31) at −1.15 eV. It stays above half of that from −1.33 to −0.33 eV. Within 1.5 eV of the Fermi level it is lowest (0.28) at the upper end of that range."]}, "run_times": {"this_property": ["Our DFT code, r²SCAN single point with density of states (4 atoms, 1,014 k-points, 5,819-point k-mesh for the density of states): 19 s on 4 vCPUs (AMD EPYC)."]}}